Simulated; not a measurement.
{"material": "amorphous Sc₀.₇Zr₀.₃O₁N₀.₄₃ on Ge", "family": "amorphous insulators on silicon, germanium and other cubic channels", "design": {"channel": "Ge", "host": "Sc", "guest": "Zr", "share": 0.3, "nitrogen": 0.3}, "what": "one periodic stack of amorphous Sc₀.₇Zr₀.₃O₁N₀.₄₃ and Ge(001), with two interfaces", "formula": "Sc37Zr16Ge88N27O63", "method": "A stack is periodic, with two abrupt interfaces on Ge(001), and has no native oxide, interlayer, hydrogen or fixed charge. The insulator has just enough extra anions to take the electrons of the faces' cut bonds. The insulator was melted and quenched between the faces by the learned potential PET-MAD, with every mass set to 25 u, under restraints that keep the channel whole, its back bonds free of anions, the anions apart and the film unpolarised. Then r²SCAN relaxed it for up to about eight steps at one k-point, with the channel's inner planes held, and lined up the two sides by the potentials at their atoms. The insulator's edges are medians over 6 cells of the glass alone, which PET-MAD quenched and r²SCAN relaxed. They are from PBE0 with 1/ε∞ of exact exchange, in one snapshot of PET-MAD's zero-point and 300 K vibrations. The channel's edges are HSE06's at r²SCAN's lattice, with the valence edge raised as spin–orbit coupling raises r²SCAN's. The code is our DFT code, but for the channel's lattice and spin–orbit shift and the glass's ε∞, which are VASP's.", "check_against_measurements": {"summary": "This method failed its check, against internal photoemission from one group on 12 channels and photoemission from seven groups on silicon. Between channels, a change in the insulator's conduction edge over the channel's valence edge was 0.68 eV off (root mean square), where 0.5 was allowed and predicting no change gives 0.70. A change of insulator was 0.69 eV off for electrons, against 0.64, and 0.87 for holes, against 0.92. Without silica, both were about twice as far off as predicting no change. Against internal photoemission, the conduction edges of insulators other than silica lay 0.5 eV too low on silicon, on average, and 0.5 eV too high on germanium. Barriers for holes were 0.7 eV too high on average, and Al₂O₃'s and HfO₂'s on silicon 0.9 to 2.3 eV too high. Nine of the alloy channels weren't compared, SiGe among them. The channel's gap, which the barrier for electrons subtracts, is unchecked, as are the density, the permittivity and the bonds.", "properties": {}}, "caveats": ["The potential feels no long-range field, and it sets where the ions near the interface end up, and so the interface's dipole. Melting eight pairs again in r²SCAN moved their mean barriers by up to 0.7 eV, and the standard errors leave that out.", "A stack has a gap if r²SCAN gives it over 0.3 eV at its one k-point. The others are averaged in, and the mean is unsound if they are the majority.", "By our own rule, a cell is partly crystallised if its cations' strongest Bragg peak is over half a perfect crystal's. Glassy ones have 0.15 to 0.4 of it, and some lie between.", "The hybrid's gaps of these glasses can miss those of real films by about 2 eV either way. Silica's is 9.9 eV against a measured 8.9 (Afanas'ev and Stesmans, 2000)."], "this_stack": {"electron_barrier_ev": 1.637, "hole_barrier_ev": 1.633, "r2scan_gap_at_one_k_point_ev": 0.21}, "mean_of_all_stacks": {"electron_barrier_ev": 1.889, "hole_barrier_ev": 1.379, "percent_with_a_gap": 50.0}, "partly_crystallised": false, "strongest_bragg_peak_of_the_cations": 0.408, "mean_atom_of_the_channel_faces": {"bonds_to_insulator_anions": 1.625, "bonds_to_insulator_cations": 0.062, "bonds_along_the_face": 0.125, "share_with_under_four_bonds": 0.25}, "largest_force_left_ev_angstrom": 0.493, "quench_ps": 13.8, "structure_from_learned_potential": {"lattice_angstrom": [[11.361, 0.0, 0.0], [0.0, 11.361, 0.0], [0.0, 0.0, 32.097]], "sites_fractional": [["Ge", 0.0154, 0.0302, 0.4406], ["Ge", 0.2265, 0.2416, 0.4584], ["Ge", 0.041, 0.513, 0.4357], ["Ge", 0.241, 0.7404, 0.4509], ["Ge", 0.5066, 0.0152, 0.4392], ["Ge", 0.715, 0.2354, 0.4491], ["Ge", 0.5694, 0.5515, 0.4449], ["Ge", 0.7266, 0.7131, 0.439], ["Ge", 0.1498, 0.3648, 0.3973], ["Ge", 0.3599, 0.1369, 0.4024], ["Ge", 0.1309, 0.8794, 0.4014], ["Ge", 0.389, 0.6296, 0.4054], ["Ge", 0.6285, 0.3818, 0.4006], ["Ge", 0.8685, 0.1396, 0.3998], ["Ge", 0.6273, 0.8735, 0.3986], ["Ge", 0.887, 0.627, 0.3964], ["Ge", 0.003, 0.2552, 0.355], ["Ge", 0.2544, 0.0025, 0.3553], ["Ge", 0.0054, 0.7583, 0.3543], ["Ge", 0.2619, 0.5051, 0.356], ["Ge", 0.4961, 0.2525, 0.3568], ["Ge", 0.7537, 0.0021, 0.3555], ["Ge", 0.5009, 0.7512, 0.3549], ["Ge", 0.7565, 0.5003, 0.3542], ["Ge", 0.125, 0.125, 0.3097], ["Ge", 0.375, 0.375, 0.3097], ["Ge", 0.125, 0.625, 0.3097], ["Ge", 0.375, 0.875, 0.3097], ["Ge", 0.625, 0.125, 0.3097], ["Ge", 0.875, 0.375, 0.3097], ["Ge", 0.625, 0.625, 0.3097], ["Ge", 0.875, 0.875, 0.3097], ["Ge", 0.0, 0.0, 0.2655], ["Ge", 0.25, 0.25, 0.2655], ["Ge", 0.0, 0.5, 0.2655], ["Ge", 0.25, 0.75, 0.2655], ["Ge", 0.5, 0.0, 0.2655], ["Ge", 0.75, 0.25, 0.2655], ["Ge", 0.5, 0.5, 0.2655], ["Ge", 0.75, 0.75, 0.2655], ["Ge", 0.125, 0.375, 0.2212], ["Ge", 0.375, 0.125, 0.2212], ["Ge", 0.125, 0.875, 0.2212], ["Ge", 0.375, 0.625, 0.2212], ["Ge", 0.625, 0.375, 0.2212], ["Ge", 0.875, 0.125, 0.2212], ["Ge", 0.625, 0.875, 0.2212], ["Ge", 0.875, 0.625, 0.2212], ["Ge", 0.0, 0.25, 0.177], ["Ge", 0.25, 0.0, 0.177], ["Ge", 0.0, 0.75, 0.177], ["Ge", 0.25, 0.5, 0.177], ["Ge", 0.5, 0.25, 0.177], ["Ge", 0.75, 0.0, 0.177], ["Ge", 0.5, 0.75, 0.177], ["Ge", 0.75, 0.5, 0.177], ["Ge", 0.125, 0.125, 0.1327], ["Ge", 0.375, 0.375, 0.1327], ["Ge", 0.125, 0.625, 0.1327], ["Ge", 0.375, 0.875, 0.1327], ["Ge", 0.625, 0.125, 0.1327], ["Ge", 0.875, 0.375, 0.1327], ["Ge", 0.625, 0.625, 0.1327], ["Ge", 0.875, 0.875, 0.1327], ["Ge", 0.9972, 0.0015, 0.0849], ["Ge", 0.255, 0.2498, 0.0858], ["Ge", 0.0029, 0.4981, 0.0897], ["Ge", 0.2479, 0.7498, 0.0906], ["Ge", 0.4952, 0.0048, 0.0877], ["Ge", 0.7542, 0.2473, 0.0854], ["Ge", 0.5069, 0.4945, 0.0845], ["Ge", 0.7493, 0.7509, 0.0859], ["Ge", 0.1315, 0.3849, 0.0432], ["Ge", 0.3919, 0.1401, 0.0389], ["Ge", 0.1189, 0.8596, 0.0445], ["Ge", 0.3722, 0.6319, 0.0458], ["Ge", 0.6272, 0.3581, 0.0369], ["Ge", 0.8828, 0.1331, 0.0353], ["Ge", 0.6121, 0.8754, 0.0425], ["Ge", 0.8859, 0.6235, 0.0453], ["Ge", 0.9954, 0.3012, 0.9899], ["Ge", 0.2563, 0.9908, 0.0102], ["Ge", 0.0405, 0.6969, 0.9959], ["Ge", 0.2383, 0.5329, 0.9983], ["Ge", 0.5356, 0.2249, 0.9759], ["Ge", 0.7254, 0.0114, 0.9985], ["Ge", 0.4495, 0.7833, 0.9966], ["Ge", 0.7801, 0.483, 0.001], ["Sc", 0.7225, 0.7698, 0.7414], ["N", 0.6492, 0.1131, 0.9623], ["O", 0.3408, 0.7641, 0.8373], ["N", 0.9552, 0.4466, 0.4754], ["Zr", 0.9805, 0.3791, 0.5994], ["Sc", 0.1091, 0.8729, 0.6188], ["N", 0.6045, 0.9736, 0.7781], ["N", 0.5928, 0.0595, 0.7516], ["Sc", 0.2201, 0.1155, 0.6111], ["N", 0.8998, 0.4185, 0.9674], ["Sc", 0.3295, 0.4153, 0.5821], ["O", 0.045, 0.7563, 0.8593], ["Sc", 0.7681, 0.7329, 0.93], ["O", 0.5309, 0.185, 0.6675], ["O", 0.1437, 0.6168, 0.4661], ["O", 0.7884, 0.4408, 0.721], ["O", 0.8087, 0.8619, 0.8827], ["O", 0.3042, 0.1777, 0.9075], ["O", 0.9908, 0.943, 0.5716], ["N", 0.6403, 0.0971, 0.4513], ["Sc", 0.8014, 0.5992, 0.6042], ["Zr", 0.4872, 0.7948, 0.8784], ["Sc", 0.0754, 0.0664, 0.529], ["Sc", 0.9571, 0.5393, 0.9188], ["Zr", 0.7042, 0.3377, 0.6699], ["O", 0.2715, 0.7839, 0.5035], ["O", 0.1555, 0.0367, 0.9719], ["N", 0.5622, 0.9081, 0.6586], ["O", 0.8274, 0.4601, 0.6421], ["O", 0.4871, 0.3376, 0.5601], ["O", 0.4992, 0.8071, 0.5683], ["O", 0.7763, 0.7802, 0.6124], ["O", 0.308, 0.1307, 0.7381], ["N", 0.3168, 0.888, 0.7244], ["O", 0.9578, 0.0549, 0.9042], ["Sc", 0.9138, 0.0971, 0.607], ["O", 0.9316, 0.2901, 0.8218], ["O", 0.064, 0.0983, 0.7357], ["Sc", 0.6505, 0.174, 0.803], ["N", 0.0913, 0.7874, 0.7798], ["Zr", 0.6552, 0.4008, 0.5538], ["N", 0.588, 0.7456, 0.8235], ["N", 0.546, 0.9629, 0.88], ["N", 0.2687, 0.9578, 0.6386], ["O", 0.1128, 0.192, 0.8548], ["O", 0.7589, 0.0817, 0.844], ["Sc", 0.637, 0.4889, 0.7507], ["O", 0.3558, 0.9, 0.9809], ["N", 0.634, 0.5587, 0.5827], ["O", 0.0563, 0.0486, 0.6383], ["O", 0.5806, 0.5281, 0.4999], ["Sc", 0.3998, 0.5351, 0.694], ["O", 0.2996, 0.3956, 0.8606], ["O", 0.3348, 0.4886, 0.6368], ["N", 0.7348, 0.2603, 0.5054], ["O", 0.6985, 0.5797, 0.9661], ["N", 0.0263, 0.513, 0.7988], ["Sc", 0.9389, 0.1234, 0.8464], ["O", 0.7555, 0.1976, 0.6993], ["O", 0.7883, 0.7237, 0.4909], ["Zr", 0.8795, 0.408, 0.7784], ["N", 0.4762, 0.9687, 0.4915], ["Sc", 0.6292, 0.0608, 0.5166], ["O", 0.0685, 0.4152, 0.6545], ["N", 0.8556, 0.4513, 0.556], ["O", 0.7907, 0.9131, 0.7086], ["Zr", 0.1577, 0.5823, 0.6391], ["N", 0.3316, 0.4747, 0.9557], ["Sc", 0.8867, 0.8531, 0.5295], ["Sc", 0.9863, 0.8647, 0.9035], ["Sc", 0.7096, 0.8904, 0.8269], ["O", 0.1874, 0.3145, 0.7872], ["O", 0.9943, 0.6951, 0.535], ["Sc", 0.3592, 0.2479, 0.6869], ["O", 0.5643, 0.4635, 0.8837], ["O", 0.1576, 0.9347, 0.8892], ["O", 0.0993, 0.2644, 0.9478], ["Sc", 0.9116, 0.3049, 0.5112], ["Zr", 0.6686, 0.0408, 0.6847], ["N", 0.0958, 0.1466, 0.4688], ["Sc", 0.0961, 0.3756, 0.8374], ["Zr", 0.2432, 0.3632, 0.9186], ["N", 0.9813, 0.6498, 0.6369], ["O", 0.7614, 0.904, 0.958], ["O", 0.8352, 0.5998, 0.8783], ["O", 0.7377, 0.9435, 0.5417], ["Zr", 0.171, 0.1388, 0.7898], ["O", 0.6717, 0.2969, 0.6074], ["O", 0.3098, 0.3954, 0.7143], ["Zr", 0.1743, 0.6307, 0.5418], ["Sc", 0.4624, 0.3857, 0.842], ["Sc", 0.5352, 0.559, 0.9376], ["O", 0.2337, 0.0358, 0.5529], ["O", 0.5595, 0.4289, 0.697], ["Sc", 0.8929, 0.7912, 0.6662], ["Sc", 0.4489, 0.6722, 0.7856], ["Sc", 0.3907, 0.8458, 0.6655], ["O", 0.343, 0.2427, 0.6149], ["O", 0.1907, 0.7258, 0.5936], ["Sc", 0.709, 0.0135, 0.9081], ["N", 0.0641, 0.8613, 0.6916], ["O", 0.0943, 0.4531, 0.8958], ["Sc", 0.4044, 0.0008, 0.7622], ["Sc", 0.9354, 0.5272, 0.6885], ["O", 0.349, 0.5661, 0.5456], ["O", 0.9195, 0.2466, 0.6411], ["O", 0.1088, 0.5848, 0.7066], ["Zr", 0.9583, 0.684, 0.8109], ["N", 0.6173, 0.685, 0.9003], ["Zr", 0.185, 0.0059, 0.696], ["N", 0.9626, 0.7155, 0.9453], ["O", 0.6968, 0.3344, 0.7882], ["Sc", 0.1687, 0.4645, 0.7495], ["O", 0.5003, 0.2108, 0.8342], ["O", 0.0323, 0.0141, 0.8091], ["N", 0.8395, 0.8178, 0.7881], ["O", 0.5216, 0.5139, 0.8035], ["O", 0.4477, 0.717, 0.9462], ["N", 0.2962, 0.0206, 0.8163], ["O", 0.3027, 0.6876, 0.6724], ["Sc", 0.8879, 0.5775, 0.5105], ["Sc", 0.3803, 0.9217, 0.5385], ["N", 0.9991, 0.214, 0.5613], ["Zr", 0.6391, 0.8974, 0.6006], ["O", 0.5634, 0.6549, 0.7367], ["Sc", 0.0342, 0.2472, 0.6881], ["Sc", 0.1934, 0.7375, 0.726], ["O", 0.8329, 0.6762, 0.7068], ["Sc", 0.4079, 0.0876, 0.8654], ["O", 0.0034, 0.3728, 0.731], ["Zr", 0.6667, 0.5895, 0.8482], ["Sc", 0.5149, 0.2025, 0.6036], ["Zr", 0.1372, 0.1, 0.9154], ["Sc", 0.973, 0.9161, 0.7551], ["O", 0.7794, 0.5644, 0.794], ["O", 0.1964, 0.1897, 0.6717], ["O", 0.5326, 0.0506, 0.5718], ["N", 0.1408, 0.4818, 0.5775], ["O", 0.3076, 0.6041, 0.7537], ["O", 0.7514, 0.0341, 0.6268], ["Sc", 0.5111, 0.637, 0.5481], ["O", 0.9658, 0.9581, 0.488], ["Zr", 0.1874, 0.8598, 0.8305]]}, "structure_after_r2scan": {"lattice_angstrom": [[11.361, 0.0, 0.0], [0.0, 11.361, 0.0], [0.0, 0.0, 32.097]], "sites_fractional": [["Ge", 0.0128, 0.0247, 0.4405], ["Ge", 0.2236, 0.2361, 0.4645], ["Ge", 0.0346, 0.5052, 0.4384], ["Ge", 0.2343, 0.7308, 0.4518], ["Ge", 0.4966, 0.0107, 0.4411], ["Ge", 0.7077, 0.2283, 0.4506], ["Ge", 0.5615, 0.5457, 0.4434], ["Ge", 0.7187, 0.707, 0.4381], ["Ge", 0.148, 0.3589, 0.398], ["Ge", 0.3523, 0.1388, 0.4008], ["Ge", 0.1281, 0.8743, 0.402], ["Ge", 0.383, 0.6269, 0.4052], ["Ge", 0.6253, 0.3761, 0.4006], ["Ge", 0.8664, 0.1365, 0.4012], ["Ge", 0.6232, 0.8718, 0.3974], ["Ge", 0.8846, 0.6227, 0.3963], ["Ge", 0.0007, 0.2526, 0.3556], ["Ge", 0.2519, 0.9988, 0.3553], ["Ge", 0.0033, 0.7545, 0.3546], ["Ge", 0.257, 0.5017, 0.3563], ["Ge", 0.495, 0.2494, 0.3566], ["Ge", 0.7515, 0.0019, 0.3559], ["Ge", 0.4966, 0.7487, 0.3547], ["Ge", 0.7535, 0.4964, 0.3544], ["Ge", 0.125, 0.125, 0.3097], ["Ge", 0.375, 0.375, 0.3097], ["Ge", 0.125, 0.625, 0.3097], ["Ge", 0.375, 0.875, 0.3097], ["Ge", 0.625, 0.125, 0.3097], ["Ge", 0.875, 0.375, 0.3097], ["Ge", 0.625, 0.625, 0.3097], ["Ge", 0.875, 0.875, 0.3097], ["Ge", 0.0, 0.0, 0.2655], ["Ge", 0.25, 0.25, 0.2655], ["Ge", 0.0, 0.5, 0.2655], ["Ge", 0.25, 0.75, 0.2655], ["Ge", 0.5, 0.0, 0.2655], ["Ge", 0.75, 0.25, 0.2655], ["Ge", 0.5, 0.5, 0.2655], ["Ge", 0.75, 0.75, 0.2655], ["Ge", 0.125, 0.375, 0.2212], ["Ge", 0.375, 0.125, 0.2212], ["Ge", 0.125, 0.875, 0.2212], ["Ge", 0.375, 0.625, 0.2212], ["Ge", 0.625, 0.375, 0.2212], ["Ge", 0.875, 0.125, 0.2212], ["Ge", 0.625, 0.875, 0.2212], ["Ge", 0.875, 0.625, 0.2212], ["Ge", 0.0, 0.25, 0.177], ["Ge", 0.25, 0.0, 0.177], ["Ge", 0.0, 0.75, 0.177], ["Ge", 0.25, 0.5, 0.177], ["Ge", 0.5, 0.25, 0.177], ["Ge", 0.75, 0.0, 0.177], ["Ge", 0.5, 0.75, 0.177], ["Ge", 0.75, 0.5, 0.177], ["Ge", 0.125, 0.125, 0.1327], ["Ge", 0.375, 0.375, 0.1327], ["Ge", 0.125, 0.625, 0.1327], ["Ge", 0.375, 0.875, 0.1327], ["Ge", 0.625, 0.125, 0.1327], ["Ge", 0.875, 0.375, 0.1327], ["Ge", 0.625, 0.625, 0.1327], ["Ge", 0.875, 0.875, 0.1327], ["Ge", 0.9963, 0.001, 0.0855], ["Ge", 0.2503, 0.2543, 0.0869], ["Ge", 0.0015, 0.4989, 0.0901], ["Ge", 0.2472, 0.75, 0.091], ["Ge", 0.4974, 0.0019, 0.0884], ["Ge", 0.7552, 0.2421, 0.085], ["Ge", 0.5025, 0.4984, 0.0855], ["Ge", 0.748, 0.7517, 0.0871], ["Ge", 0.1273, 0.385, 0.0429], ["Ge", 0.3755, 0.13, 0.0423], ["Ge", 0.1127, 0.8544, 0.0454], ["Ge", 0.369, 0.6315, 0.0456], ["Ge", 0.6329, 0.373, 0.039], ["Ge", 0.883, 0.1304, 0.0338], ["Ge", 0.6097, 0.8706, 0.0427], ["Ge", 0.8845, 0.6266, 0.0465], ["Ge", 0.9899, 0.3035, 0.9905], ["Ge", 0.2504, 0.9819, 0.0113], ["Ge", 0.0372, 0.6941, 0.9962], ["Ge", 0.2386, 0.5273, 0.999], ["Ge", 0.5411, 0.21, 0.9954], ["Ge", 0.72, 0.0102, 0.0011], ["Ge", 0.4447, 0.7819, 0.9963], ["Ge", 0.7818, 0.4897, 0.0013], ["Sc", 0.7191, 0.7342, 0.7507], ["N", 0.6382, 0.1182, 0.9664], ["O", 0.3328, 0.7633, 0.8382], ["N", 0.9491, 0.4423, 0.4787], ["Zr", 0.9667, 0.3619, 0.6017], ["Sc", 0.0957, 0.8609, 0.62], ["N", 0.6254, 0.9923, 0.7771], ["N", 0.5637, 0.0716, 0.762], ["Sc", 0.2046, 0.1016, 0.6095], ["N", 0.8955, 0.4208, 0.9674], ["Sc", 0.3161, 0.4031, 0.5834], ["O", 0.0402, 0.7523, 0.8615], ["Sc", 0.7589, 0.7349, 0.9313], ["O", 0.5029, 0.2158, 0.6647], ["O", 0.1384, 0.6076, 0.4674], ["O", 0.7644, 0.4181, 0.7247], ["O", 0.8016, 0.8605, 0.8853], ["O", 0.2972, 0.1764, 0.9106], ["O", 0.9794, 0.9306, 0.5714], ["N", 0.6278, 0.093, 0.453], ["Sc", 0.7854, 0.5812, 0.6073], ["Zr", 0.4802, 0.7959, 0.8779], ["Sc", 0.0643, 0.0531, 0.5293], ["Sc", 0.9517, 0.5415, 0.9183], ["Zr", 0.6678, 0.3207, 0.6722], ["O", 0.2657, 0.7724, 0.5044], ["O", 0.1485, 0.0333, 0.9746], ["N", 0.5492, 0.9053, 0.6602], ["O", 0.8016, 0.4429, 0.6458], ["O", 0.4753, 0.3302, 0.5596], ["O", 0.4854, 0.795, 0.5706], ["O", 0.7554, 0.7604, 0.6193], ["O", 0.2771, 0.1174, 0.7396], ["N", 0.3036, 0.8795, 0.7232], ["O", 0.9533, 0.048, 0.9077], ["Sc", 0.9057, 0.0823, 0.6078], ["O", 0.9142, 0.28, 0.8226], ["O", 0.044, 0.087, 0.7353], ["Sc", 0.6466, 0.1757, 0.8099], ["N", 0.0834, 0.7822, 0.781], ["Zr", 0.645, 0.3857, 0.5541], ["N", 0.5834, 0.7513, 0.8235], ["N", 0.536, 0.9634, 0.8819], ["N", 0.2575, 0.9452, 0.638], ["O", 0.0992, 0.1891, 0.8592], ["O", 0.7511, 0.0805, 0.852], ["Sc", 0.6179, 0.4789, 0.7538], ["O", 0.3598, 0.9054, 0.9819], ["N", 0.6237, 0.5484, 0.58], ["O", 0.0473, 0.0335, 0.6386], ["O", 0.5683, 0.5215, 0.4981], ["Sc", 0.38, 0.5298, 0.6991], ["O", 0.3003, 0.3898, 0.8629], ["O", 0.3235, 0.4479, 0.6438], ["N", 0.7267, 0.256, 0.5067], ["O", 0.693, 0.582, 0.9674], ["N", 0.0081, 0.505, 0.8022], ["Sc", 0.9318, 0.1166, 0.8499], ["O", 0.7141, 0.177, 0.703], ["O", 0.7755, 0.7186, 0.4901], ["Zr", 0.8619, 0.4041, 0.7809], ["N", 0.4682, 0.9562, 0.4927], ["Sc", 0.6195, 0.0443, 0.5185], ["O", 0.0519, 0.401, 0.6571], ["N", 0.8462, 0.437, 0.5584], ["O", 0.7924, 0.8912, 0.7132], ["Zr", 0.1362, 0.5692, 0.6413], ["N", 0.332, 0.4657, 0.9573], ["Sc", 0.8792, 0.8423, 0.5281], ["Sc", 0.9816, 0.8623, 0.9052], ["Sc", 0.7135, 0.8914, 0.8296], ["O", 0.1679, 0.3069, 0.7903], ["O", 0.9775, 0.6825, 0.5349], ["Sc", 0.3361, 0.2753, 0.6761], ["O", 0.5637, 0.4601, 0.8868], ["O", 0.1536, 0.932, 0.8914], ["O", 0.0914, 0.2617, 0.9493], ["Sc", 0.9032, 0.2986, 0.5136], ["Zr", 0.6791, 0.0072, 0.6867], ["N", 0.097, 0.1354, 0.47], ["Sc", 0.0762, 0.3658, 0.8396], ["Zr", 0.2359, 0.3599, 0.9189], ["N", 0.9616, 0.6269, 0.6385], ["O", 0.748, 0.9054, 0.9596], ["O", 0.8282, 0.5977, 0.8779], ["O", 0.7284, 0.9269, 0.5443], ["Zr", 0.1558, 0.1322, 0.7893], ["O", 0.6595, 0.2821, 0.6074], ["O", 0.2891, 0.3901, 0.7205], ["Zr", 0.1582, 0.6142, 0.5437], ["Sc", 0.4632, 0.3818, 0.8446], ["Sc", 0.5304, 0.5597, 0.9381], ["O", 0.2215, 0.0172, 0.5526], ["O", 0.5374, 0.4273, 0.701], ["Sc", 0.8817, 0.7692, 0.6693], ["Sc", 0.4353, 0.6705, 0.7875], ["Sc", 0.3774, 0.8351, 0.665], ["O", 0.322, 0.2305, 0.6084], ["O", 0.1688, 0.7096, 0.5952], ["Sc", 0.6944, 0.0143, 0.9101], ["N", 0.0533, 0.8483, 0.6912], ["O", 0.0876, 0.4504, 0.8972], ["Sc", 0.3818, 0.9985, 0.7604], ["Sc", 0.9152, 0.5052, 0.6908], ["O", 0.3348, 0.557, 0.5494], ["O", 0.9074, 0.2277, 0.6438], ["O", 0.0943, 0.5734, 0.7082], ["Zr", 0.9544, 0.681, 0.8129], ["N", 0.6105, 0.6851, 0.9008], ["Zr", 0.1723, 0.0004, 0.695], ["N", 0.9544, 0.7147, 0.9468], ["O", 0.6778, 0.344, 0.7978], ["Sc", 0.1526, 0.4599, 0.7527], ["O", 0.4958, 0.2064, 0.8401], ["O", 0.0239, 0.008, 0.8113], ["N", 0.8358, 0.8153, 0.7925], ["O", 0.508, 0.5175, 0.8077], ["O", 0.4372, 0.7161, 0.946], ["N", 0.2864, 0.0182, 0.8174], ["O", 0.2881, 0.6727, 0.6715], ["Sc", 0.8659, 0.567, 0.5122], ["Sc", 0.3644, 0.9036, 0.5382], ["N", 0.9901, 0.2009, 0.5628], ["Zr", 0.6265, 0.8812, 0.6018], ["O", 0.5517, 0.6492, 0.7398], ["Sc", 0.0225, 0.2394, 0.69], ["Sc", 0.178, 0.731, 0.7256], ["O", 0.8296, 0.6554, 0.7123], ["Sc", 0.3951, 0.0858, 0.8671], ["O", 0.9844, 0.3649, 0.7339], ["Zr", 0.6587, 0.5888, 0.8492], ["Sc", 0.4998, 0.1947, 0.6019], ["Zr", 0.1299, 0.0964, 0.9179], ["Sc", 0.9627, 0.9089, 0.7551], ["O", 0.761, 0.5734, 0.7912], ["O", 0.1833, 0.1817, 0.6701], ["O", 0.5327, 0.0399, 0.5738], ["N", 0.128, 0.4679, 0.5803], ["O", 0.2949, 0.6025, 0.7554], ["O", 0.7518, 0.0085, 0.6308], ["Sc", 0.4984, 0.6255, 0.5467], ["O", 0.9563, 0.9515, 0.4871], ["Zr", 0.1783, 0.858, 0.8319]]}, "definitions": "The barrier for holes is the channel's valence edge less the insulator's, and that for electrons is the insulator's conduction edge less the channel's. By our own rule, the glass's valence edge passes over one filled level for every 20 anions, which in oxides usually puts it 0.2 to 0.7 eV under the highest, and with nitrogen can put it further. Its conduction edge passes over up to as many empty levels that are spread over fewer than ten atoms.", "run_times": ["r²SCAN and HSE06 on the channel's crystal in our DFT code (8 atoms): 44 s on 16 vCPUs (Intel Xeon).", "melt, quench and vibrations of the glass with PET-MAD, 6 runs (107 atoms): 823 to 3,523 s each on 4 vCPUs (AMD EPYC, Intel Xeon).", "r²SCAN relaxation of the glass in our DFT code, 6 runs (107 atoms): 228 to 383 s each on 16 vCPUs (AMD EPYC, Intel Xeon).", "levels of the glass in our DFT code, once with HSE06 and twice with dielectric-dependent PBE0, 6 runs (107 atoms): 353 to 442 s each on 16 vCPUs (AMD EPYC, Intel Xeon).", "melt and quench of the insulator on the channel with PET-MAD, 10 runs (231 atoms): 633 to 2,137 s each on 16 vCPUs (AMD EPYC, Intel Xeon).", "r²SCAN relaxation of the stack in our DFT code, 10 runs (231 atoms): 334 to 1,111 s each on 16 vCPUs (AMD EPYC, Intel Xeon)."]}